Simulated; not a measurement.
{"formula": "ZrTa2Mn9", "space_group": "R-3m", "property": "a calculation that gave no result", "of": {"calculation": "magnetocrystalline anisotropy", "settings": {"functional": "r2SCAN", "self-consistent": false}}, "method": {"name": "magnetocrystalline anisotropy, for the crystal as relaxed in r²SCAN", "program": "dft"}, "notes": ["The remaining notes are on the crystal's structure and ground state.", "r²SCAN can give a metal moments that are too large, or that the real one lacks, and can choose the wrong order.", "r²SCAN's large moments on Mn made several metals' volumes over 5% too large in our tests."], "caution": "The crystal's structure or ground state is in some doubt; see the notes after the results.", "structure": {"cell": {"a": 5.018, "c": 24.196}, "sites": [["Zr", "3a", 0, 0, 0], ["Ta", "6c", 0, 0, 0.1421], ["Mn", "3b", 0, 0, 0.5], ["Mn", "6c", 0, 0, 0.3369], ["Mn", "18h", 0.1617, 0.8383, 0.2469]], "relaxed_in": "r²SCAN", "starting_structure": "a calculated one from the Alexandria database"}, "ground_state": {"method": "r²SCAN", "program": "dft", "energy_above_hull_meV_per_atom": 66, "magnetic_order": "antiferromagnetic"}, "notes_on_the_results": {"notes": ["The anisotropy is not settled, since the spins' response to spin–orbit coupling comes out unstable. An unstable response may be the method's fault, or the calculated collinear order may be no minimum.", "The remaining notes are on the crystal's structure and ground state.", "In its magnetic order, a distortion strains the crystal by up to 1.2% and shifts atoms by up to 0.08 Å, which is averaged out in the structure that is given."]}, "run_times": {"this_calculation": ["r²SCAN single point with force-theorem magnetic anisotropy, stopped by an error, 3 runs (24 atoms, 128 k-points, spin-polarised): 2.6 to 6.2 min each on 16 vCPUs (AMD EPYC), summing to 11 min."]}}